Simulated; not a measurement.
{"formula": "Y3HgCd3Ga2", "space_group": "P-62m", "property": "relaxed structure and formation energy", "method": {"name": "r²SCAN", "program": "our DFT code", "known_error": "On alloys and other crystals with few anions or none in our tests, it missed measured formation enthalpies by 0.05 eV per atom and volumes by 1.5% on average. Its competing phases and elements may have used any of our builds. Put on one zero, their energies agreed within 0.13 meV per atom in nine of ten, but about one magnetic run in fifty ended in another state."}, "notes": ["A learned potential took the relaxation's first steps, and DFT finished it. No distortion of lower symmetry was looked for, except any that an order of spins or orbitals brings, so the crystal may be unstable against one.", "The values with spin–orbit coupling rest on a further run, with no atom moved. All the others leave it out. In our tests on six compounds, our DFT code and VASP differed by 0.01 eV per atom on average in the coupling's effect on the formation energy.", "The hull is built from a list of measured and predicted phases of these elements, in the same method. Most of those were relaxed by a learned potential and then loosely by DFT, which in a few left the potential's cell as it was.", "In our tests the cohesive energies of 22 transition metals missed by 0.4 eV per atom on average, and a compound carries its elements' errors in proportion.", "The states at the Fermi level are averaged over about 0.1 eV.", "Our list of phases has no other structure of this formula, so none was compared."], "structure": {"cell": {"a": 7.298, "c": 4.43}, "sites": [["Y", "3f", 0.4239, 0, 0], ["Hg", "1a", 0, 0, 0], ["Cd", "3g", 0.7442, 0, 0.5], ["Ga", "2d", "1/3", "2/3", 0.5]], "relaxed_in": "r²SCAN", "before_relaxation": {"source": "a calculated one from the Open Quantum Materials Database", "space_group": "P-62m", "cell": {"a": 7.338, "c": 4.434}, "sites": [["Y", "3f", 0.4249, 0, 0], ["Hg", "1a", 0, 0, 0], ["Cd", "3g", 0.7432, 0, 0.5], ["Ga", "2d", "1/3", "2/3", 0.5]]}}, "values": {"formation_energy_eV_per_atom": -0.593, "energy_above_hull_meV_per_atom": 0, "cohesive_energy_eV_per_atom": 3.01, "band_gap_eV": 0.0, "states_at_fermi_level_per_eV_per_atom": 0.32, "unenhanced_sommerfeld_coefficient_mJ_per_K2_per_mol_of_atoms": 0.75, "density_g_per_cm3": 7.67, "volume_Å3_per_atom": 22.7, "magnetic_order": "none", "formation_energy_with_spin_orbit_eV_per_atom": -0.611, "band_gap_with_spin_orbit_eV": 0.0, "states_at_fermi_level_with_spin_orbit_per_eV_per_atom": 0.3, "dimensions_of_bonding": 3, "is_polar": false, "nearest_neighbours_Å": {"Cd–Ga": 2.76, "Hg–Cd": 2.9, "Y–Hg": 3.09}, "neighbours": {"Y": "1 Hg at 3.09 Å, 4 Ga at 3.11 Å, 6 Cd (2 at 3.22 and 4 at 3.49 Å) and 4 Y at 3.77 Å", "Hg": "6 Cd at 2.90 Å and 3 Y at 3.09 Å", "Cd": "2 Ga at 2.76 Å, 2 Hg at 2.90 Å, 6 Y (2 at 3.22 and 4 at 3.49 Å) and 2 Cd at 3.23 Å", "Ga": "3 Cd at 2.76 Å and 6 Y at 3.11 Å"}, "lowest_mixture_of_other_formulas": [{"formula": "YCdGa", "space_group": "P-62m", "share_of_atoms": 0.667, "formation_energy_eV_per_atom": -0.611, "structure_is_by_analogy": true}, {"formula": "YHgCd", "space_group": "P-62m", "share_of_atoms": 0.333, "formation_energy_eV_per_atom": -0.507, "structure_is_from": "OQMD"}], "energy_above_that_mixture_meV_per_atom": -17}, "notes_on_the_results": {"notes": ["The formation energy is relative to hcp Y (ferromagnetic in r²SCAN, unlike the real metal; the moments lower that metal by about 40 meV per Y atom), solid Hg, hcp Cd and α-Ga.", "The relaxed crystal is itself among the listed phases, one from OQMD.", "No lower state came from starting with parallel spins."]}, "run_times": {"relaxation_and_ground_state": ["The learned potential PET-MAD, first guess at the structure, which DFT may not use (9 atoms): 7 s on 4 vCPUs (AMD EPYC).", "Our DFT code, r²SCAN single point, 5 runs (9 atoms): from 12 s (80 k-points, spin-polarised) to 20 s (539 k-points) on 4 vCPUs (Intel Xeon), summing to 86 s.", "Our DFT code, r²SCAN relaxation (9 atoms, 225 k-points, 5 steps): 22 s on 4 vCPUs (Intel Xeon).", "Our DFT code, r²SCAN relaxation (9 atoms, 539 k-points, 4 steps): 17 s on 16 vCPUs (Intel Xeon).", "Our DFT code, r²SCAN single point with band energies (9 atoms, 324 k-points, bands at 116 k-points): 12 s on 16 vCPUs (Intel Xeon).", "Our DFT code, r²SCAN single point with density of states (9 atoms, 112 k-points, 896-point k-mesh for the density of states): 29 s on 4 vCPUs (Intel Xeon).", "Our DFT code, r²SCAN+SOC single point with density of states (9 atoms, 112 k-points, 896-point k-mesh for the density of states): 33 s on 16 vCPUs (Intel Xeon).", "Together these used 26 vCPU-minutes."]}}